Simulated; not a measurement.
{"film": "amorphous InGaZnO₄ of low density (4.75 g/cm³)", "defect": "an oxygen vacancy", "method": "Plane-wave PAW DFT in VASP 6.6.1, with the potentials In_d, Ga_d_GW, Zn, O and H, at 450 eV, in a periodic amorphous cell of about 72 metal atoms, made self-consistent at the one k-point (¼, ¼, ¼). Each run begins with a rough one in PBEsol, which in a charged cell gives a BRMIX warning, as it starts from neutral atoms. Every run is a single point at a structure that r²SCAN relaxed in our DFT code, in a cell that a learned potential had quenched. A defect's structure is a minimum from a search about one site. It needn't be the lowest there, nor its charge the stable one. The cell has one defect for about 100 O, and a uniform background cancels any charge. Its O are matched to the perfect film's by the least movement, which also names any vacant site, and a distance from the defect is from the nearest of that site and its H. r²SCAN and LAK are meta-GGAs, and HSE06 is a screened hybrid. A shift is a core electron's binding energy, as XPS sees it, less its element's mean in the perfect cell. An initial-state shift has no hole, and is that of the depth of r²SCAN's 1s level, for the metals too. A shift with the hole comes from the cost in total energy of taking an electron from one atom's O 1s, In 3d, Ga 2p or Zn 2p shell and out of the cell, while the valence electrons relax, without spin, and the atoms and the other core electrons are held. That cost less the 1s level's depth is set against its mean over eight O, or two atoms of that metal, drawn at random from the perfect cell, and the difference is added to the initial-state shift. A defect's cell is aligned with the perfect one on the levels of the half of the atoms that lie furthest from the defect. The atoms described are any hydroxyl's O, the nearest metal to any H on metal and, where electrons are trapped, the nearby metal or pair of metals whose spheres gain most s electrons in r²SCAN. Beside an H, those must also match the metals that hold the electrons in our DFT code. If that leaves no O or no metal, the most changed one is added, which is that within 4 Å whose 1s level the defect moves most, up or down. In, Ga and Zn count as bonded to O within 2.65, 2.35 and 2.5 Å, and to H within 2.45, 2.2 and 2.25, and H to O within 1.3.", "film's_making": "The film is modelled by 8 cubic, periodic and stoichiometric cells of 168 atoms, with no surface and no hydrogen of their own. A learned potential cooled each from a melt, at 10 K/ps from 1,900 to 700 K, in a swollen box that it then released, which left it less dense, with wider voids. r²SCAN relaxed the cells to zero pressure, though a cube keeps a shear stress of about 1 GPa, and aged them: it put a vacancy (neutral, and +2) or a proton at each O, or a hydride beside each metal atom, relaxed, undid that and relaxed again, and kept any form that was over 0.04 eV lower with no O–O or metal–metal bond. A wider search can still find lower ones. A sputtered or ALD film isn't made so, and its structure may differ.", "known_errors": "An initial-state shift can have the wrong sign beside a defect: in our first 450 or so defects, r²SCAN's hole added 0.4 to 1.0 eV at a hydroxyl, and took 0.3 to 1.0 eV from a metal with trapped electrons, 0.2 ± 0.1 from a hydride's metal and 0.1 ± 0.2 from an O beside a vacancy. Beside a charged defect that was alone, with no free carriers, the shifts would be roughly 0.2 eV higher for each positive charge and lower for each negative one, which can be 100% of them, and that isn't added. The few drawn atoms leave the zero of the shifts with a hole unsure by about 0.04 eV, or 8% of a shift of 0.5 eV. In five defects' cells, a cutoff of 600 eV or four k-points moved r²SCAN's shifts by at most 0.01 eV, or 2% of their mean size. Between gases, such shifts were within about 5% of those of PySCF with all electrons, though each metal had only two or three gases. No larger cell was tried, and no second code has repeated a film.", "lab_check": "Against hydroxyls' measured O 1s shifts in eight crystalline hydroxides and oxyhydroxides, r²SCAN's were 14% (0.16 eV) off on average, mostly too small, which passes our bar of 25%. LAK's and HSE06's were 12% off. In amorphous InGaZnO₄, ZnGa₂O₄ and ZnAl₂O₄, seven separations of O 1s from a metal's line, less the same in that metal's own oxide, were 92% (0.23 eV) off in r²SCAN, which misses that bar, though the sources themselves scatter by 0.1 to 0.3 eV. The shifts of metal–metal bonds in GaSe and InSe had the right sign and were 33% too small, but are too few for a test. No shift at a vacancy or a hydride was checked.", "series": "XPS shifts: oxygen vacancies in amorphous InGaZnO₄ of low density (4.75 g/cm³)", "cell": {"name": "cell 3, site 133", "atoms_with_no_defect": "In24 Ga24 Zn24 O96", "side_Å": 13.65, "film's_density_g/cm³": 4.75}, "charge": "+2", "metals_about_the_vacant_site_in_the_perfect_film": "InGa2", "atoms_within_4_Å_of_the_defect_or_described_below,_by_their_numbers_in_this_cell,_xyz_in_Å": "the vacant site: 0.00 0.00 0.00; O 147: 1.01 1.08 0.80; Ga 40: 1.77 -0.57 0.10; Ga 44: -0.59 1.89 0.25; O 132: 1.15 -1.66 -1.27; O 102: -1.90 0.95 1.14; In 12: -2.03 -1.13 0.70; O 72: -0.63 -2.64 0.72; O 98: -1.32 2.13 -1.43; O 87: -2.48 -0.93 -1.36; O 161: 2.05 -1.79 1.46; O 131: 3.25 0.30 -0.58; Ga 33: 0.19 -3.22 -0.82; Ga 30: 1.51 1.81 2.61; Zn 52: -1.67 0.89 3.07; In 1: -3.03 0.96 -1.84; O 93: -0.27 3.65 0.70; O 133: -1.93 -1.17 3.01; O 142: 0.21 1.23 3.65; In 13: 0.43 -2.96 2.51", "about_this_form": ["A wider search in r²SCAN has since found a lower form at this site and charge."], "atoms": [{"line": "O 1s of atom 147", "is": "the most changed O within 4 Å", "neighbours_(and_how_many_O_each_metal_has)": "Ga at 1.88 Å (4 O), Ga at 1.95 Å (4 O), Ga at 2.02 Å (4 O)", "from_the_defect_Å": 1.68, "in_the_perfect_film": "Ga at 1.88 Å (4 O), Ga at 2.03 Å (5 O), In at 2.22 Å (5 O), In at 2.27 Å (5 O)", "moved_from_there_Å": 1.11, "initial-state_shift_in_r²SCAN_eV": 1.07, "of_which_the_change_from_the_perfect_film_eV": 1.08, "shift_with_the_hole_eV": {"r²SCAN": 1.09, "LAK": 1.13, "HSE06": 1.15}}, {"line": "Ga 2p of atom 40", "is": "the most changed metal within 4 Å", "neighbours": "O at 1.84, 1.85, 1.86 and 1.95 Å; nearest metal Ga at 3.20 Å", "from_the_defect_Å": 1.86, "in_the_perfect_film": "O at 1.81, 1.83, 1.85 and 1.88 Å; nearest metal Ga at 3.05 Å", "moved_from_there_Å": 0.38, "initial-state_shift_in_r²SCAN_eV": 0.53, "of_which_the_change_from_the_perfect_film_eV": 0.89, "shift_with_the_hole_eV": {"r²SCAN": 0.48, "LAK": 0.51, "HSE06": 0.54}}], "other_atoms_within_4_Å": {"columns": "the atom (and its neighbours), its distance from the defect in Å, its initial-state shift in r²SCAN, and the change in that from the perfect film, in eV", "rows": ["Ga 44 (4 O, was 5 O) 2.00 0.48 0.62", "O 132 (Ga2Zn) 2.39 0.29 0.68", "O 102 (InGaZn) 2.41 0.63 0.94", "In 12 (5 O, was 6 O) 2.43 0.28 0.41", "O 72 (In2Ga) 2.81 0.35 0.49", "O 98 (In2Ga) 2.88 0.63 0.70", "O 87 (In2Zn) 2.98 0.12 0.42", "O 161 (InGa2) 3.09 0.19 0.25", "O 131 (In2Ga) 3.32 0.32 0.18", "Ga 33 (4 O) 3.33 0.10 0.36", "Ga 30 (4 O) 3.52 0.75 0.74", "Zn 52 (4 O) 3.60 0.33 0.23", "In 1 (4 O) 3.67 0.72 0.30", "O 93 (InGaZn, was In2GaZn) 3.72 0.60 0.50", "O 133 (In3Zn) 3.76 0.12 0.16", "O 142 (InGaZn) 3.86 0.01 0.15", "In 13 (5 O) 3.90 -0.18 0.19"]}, "initial-state_shifts_in_r²SCAN_of_the_cell's_95_O": {"mean_change_from_the_perfect_film_of_the_11_within_4_Å_eV": 0.5, "greatest_eV": {"here": 1.07, "at_the_same_sites_in_the_perfect_film": 0.85}, "number_over_+0.8_eV": {"here": 3, "at_the_same_sites_in_the_perfect_film": 1}}, "rough_addition_to_the_shifts_beside_the_defect_if_it_were_alone,_with_no_background_or_free_carriers,_as_a_point_charge_in_the_film's_calculated_static_permittivity_eV": 0.61, "mean_seconds_for_one_hole_on_16_vCPUs,_with_the_last_two_starting_from_r²SCAN's_orbitals": {"the start in PBEsol": 320, "r²SCAN": 562, "LAK": 660, "HSE06": 2798}, "run_times": ["r²SCAN ground state, with core levels and field gradients, in VASP, 2 runs (167 to 168 atoms): 928 to 1,730 s each on 16 vCPUs (AMD EPYC, Intel Xeon).", "single points with a core hole in r²SCAN, then LAK, then HSE06, in VASP, 2 runs (167 atoms): 4,163 to 4,520 s each on 16 vCPUs (AMD EPYC).", "LAK ground state, with core levels and field gradients, in VASP (167 atoms): 1,068 s on 16 vCPUs (Intel Xeon).", "HSE06 ground state, with core levels and field gradients, in VASP (167 atoms): 2,697 s on 16 vCPUs (AMD EPYC)."]}